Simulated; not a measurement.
{"formula": "ZrAgB", "space_group": "P-3m1", "property": "relaxed structure and formation energy", "method": {"name": "r²SCAN", "program": "dft", "known_error": "On alloys and other crystals with few anions or none in our tests, it missed measured formation enthalpies by 0.05 eV per atom and volumes by 1.5% on average. Its competing phases and elements may have used any of our builds. Put on one zero, their energies agreed within 0.13 meV per atom in nine of ten, but about one magnetic run in fifty ended in another state."}, "notes": ["A learned potential took the relaxation's first steps, and DFT finished it. No distortion of lower symmetry was looked for, except any that an order of spins or orbitals brings, so the crystal may be unstable against one.", "The hull is built from a list of measured and predicted phases of these elements, in the same method. Most of those were relaxed by a learned potential and then loosely by DFT, which in a few left the potential's cell as it was.", "In our tests the cohesive energies of 22 transition metals missed by 0.4 eV per atom on average, and a compound carries its elements' errors in proportion.", "The states at the Fermi level are averaged over about 0.1 eV.", "The formation energy is relative to ω-Zr (lower in r²SCAN than its usual form), fcc Ag and α-rhombohedral B.", "Our list of phases has no other structure of this formula, so none was compared."], "structure": {"cell": {"a": 3.18, "c": 10.374}, "sites": [["Zr", "2c", 0, 0, 0.1646], ["Ag", "2d", "1/3", "2/3", 0.394], ["B", "2d", "1/3", "2/3", 0.9992]], "relaxed_in": "r²SCAN", "before_relaxation": {"source": "a calculated one from the Alexandria database", "space_group": "P-3m1", "cell": {"a": 3.191, "c": 10.485}, "sites": [["Zr", "2c", 0, 0, 0.1629], ["Ag", "2d", "1/3", "2/3", 0.3919], ["B", "2d", "1/3", "2/3", 0.9993]]}}, "values": {"formation_energy_eV_per_atom": -0.493, "energy_above_hull_meV_per_atom": 79, "cohesive_energy_eV_per_atom": 5.41, "band_gap_eV": 0.0, "states_at_fermi_level_per_eV_per_atom": 0.38, "unenhanced_sommerfeld_coefficient_mJ_per_K2_per_mol_of_atoms": 0.91, "density_g_per_cm3": 7.68, "volume_Å3_per_atom": 15.14, "magnetic_order": "none", "dimensions_of_bonding": 3, "is_polar": false, "nearest_neighbours_Å": {"B–B": 1.84, "Zr–B": 2.5, "Ag–Ag": 2.87}, "neighbours": {"Zr": "6 B (3 at 2.50 and 3 at 2.51 Å), 3 Ag at 3.01 Å and 7 Zr (6 at 3.18 and 1 at 3.41 Å)", "Ag": "9 Ag (3 at 2.87 and 6 at 3.18 Å) and 3 Zr at 3.01 Å [cuboctahedron]", "B": "3 B at 1.84 Å and 6 Zr (3 at 2.50 and 3 at 2.51 Å)"}, "lowest_mixture_of_other_formulas": [{"formula": "ZrB2", "space_group": "P6/mmm", "share_of_atoms": 0.5, "formation_energy_eV_per_atom": -1.063, "structure_is_from": "the Materials Project"}, {"formula": "ZrAg", "space_group": "P4/nmm", "share_of_atoms": 0.333, "formation_energy_eV_per_atom": -0.123, "structure_is_from": "the Materials Project"}, {"formula": "Ag", "share_of_atoms": 0.167}], "energy_above_that_mixture_meV_per_atom": 79}, "notes_on_the_results": {"notes": ["No lower state came from starting with parallel or opposed spins."]}, "run_times": {"relaxation_and_ground_state": ["The learned potential PET-MAD, first guess at the structure, which DFT may not use (6 atoms): 14 s on 4 vCPUs (AMD EPYC).", "r²SCAN single point, 10 runs: from 6 s (6 atoms, 450 k-points, light settings) to 23 s (12 atoms, 225 k-points, spin-polarised, light settings) on 4 vCPUs (Intel Xeon), summing to 2.3 min.", "r²SCAN single point, 2 runs (12 atoms, 288 k-points, spin-polarised, light settings): 6 to 8 s each on 16 vCPUs (AMD EPYC).", "r²SCAN relaxation (6 atoms, 576 k-points, 5 steps): 23 s on 4 vCPUs (Intel Xeon).", "r²SCAN relaxation (6 atoms, 1,215 k-points, 4 steps): 6 s on 16 vCPUs (Intel Xeon).", "r²SCAN single point with band energies (6 atoms, 576 k-points, bands at 303 k-points): 13 s on 4 vCPUs (Intel Xeon).", "Together these used 18 vCPU-minutes."]}}